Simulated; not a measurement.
{"formula": "BaTiF5", "space_group": "C2/c", "property": "dielectric response", "method": {"name": "r²SCAN+U (U = 1.4 eV on Ti) finite displacements for the vibrations and the Born charges, by forces and Berry phases, and HSE06 perturbation theory for the electronic permittivity, at 0 K, in its magnetic order", "program": "dft", "known_error": "In our tests of this method on magnetic insulators in which HSE06 gave a value, most of them with a U, the electronic permittivity was typically 5% from the measured one (12 crystals, whose mean errors reached 10%), and the static one typically 7% (15, many measured at room temperature, whose mean errors reached 21%)."}, "notes": ["Perturbation theory here doesn't take r²SCAN with spin, so the electronic permittivity is HSE06's, on the same structure.", "The indices and the reflectance, at normal incidence, hold well below the gap and above the vibrations, and the polarisability is by Clausius and Mossotti's relation. A single permittivity is a mean over directions, and the single index and the reflectance follow from the mean electronic permittivity. The principal indices are listed lowest first, and the birefringence is their spread.", "Tensors have x along a and y in the plane of a and b, and a Born tensor is that of the atom at its site's listed position, with a row for each direction of the field. An element's sites are numbered in the structure's order.", "The listed frequencies are harmonic, at Γ and transverse, with each degenerate set given once. Stability away from Γ wasn't calculated.", "The remaining notes are on the crystal's structure and ground state.", "In our tests on five chlorides and bromides, the gap in r²SCAN with a U was up to 1.5 eV too narrow. We have tested no fluoride, whose gap may be several eV too narrow.", "r²SCAN+U can choose the wrong magnetic order, or give one to a crystal that really has none.", "A U can give moments to a compound with one d electron that really has none, as it does the metal SrVO₃, and VO₂, whose ions really pair."], "caution": "Some of these results are doubtful; see the notes after them.", "structure": {"cell": {"a": 9.796, "b": 7.132, "c": 8.162, "beta": 114.16}, "sites": [["Ba", "4e", 0, 0.4523, 0.25], ["Ti", "4a", 0, 0, 0], ["F", "4e", 0, 0.0615, 0.25], ["F", "8f", 0.0108, 0.2799, 0.9718], ["F", "8f", 0.2113, 0.017, 0.6058]], "relaxed_in": "r²SCAN+U (U = 1.4 eV on Ti)", "starting_structure": "a calculated one from the Alexandria database"}, "values": {"static_permittivity": 7.25, "electronic_permittivity": 2.07, "ionic_permittivity": 5.18, "refractive_index": 1.44, "principal_refractive_indices": [1.43, 1.438, 1.447], "birefringence": 0.016, "reflectance_below_the_gap": 0.032, "electronic_polarisability_Å3_per_formula_unit": 8.16, "static_permittivity_tensor": [[6.62, 0, -0.81], [0, 7.03, 0], [-0.81, 0, 8.1]], "electronic_permittivity_tensor": [[2.08, 0, 0.02], [0, 2.07, 0], [0.02, 0, 2.06]], "born_charges_e": [{"site": "Ba", "mean": 2.66, "tensor": [[2.66, 0, 0.01], [0, 2.67, 0], [0.02, 0, 2.66]]}, {"site": "Ti", "mean": 3.45, "tensor": [[3.76, -0.2, 0.3], [-0.13, 3.35, 0.1], [0.3, 0.18, 3.26]]}, {"site": "F1", "mean": -1.19, "tensor": [[-0.83, 0, 0.56], [0, -0.91, 0], [0.56, 0, -1.83]]}, {"site": "F2", "mean": -1.23, "tensor": [[-0.72, -0.08, 0.21], [-0.08, -1.89, 0.13], [0.21, 0.13, -1.08]]}, {"site": "F3", "mean": -1.23, "tensor": [[-2.07, -0.13, -0.65], [-0.11, -0.67, -0.03], [-0.65, -0.03, -0.96]]}], "infrared_active_frequencies_cm-1": [76, 99, 103, 121, 133, 141, 160, 165, 192, 230, 233, 248, 263, 266, 282, 374, 388, 438, 440, 541, 569], "permittivity_that_each_adds": [1.3, 0.17, 0.56, 0.54, 0.84, 0.07, 0.01, 0.05, 0.07, 0.0, 0.04, 0.01, 0.0, 0.47, 0.0, 0.03, 0.26, 0.01, 0.37, 0.38, 0.0], "other_optical_frequencies_cm-1": [21, 33, 49, 87, 99, 132, 144, 181, 198, 212, 230, 233, 252, 390, 411, 419, 554, 556], "highest_polar_longitudinal_frequency_cm-1": 680}, "ground_state": {"method": "r²SCAN+U", "program": "dft", "energy_above_hull_meV_per_atom": 37, "magnetic_order": "antiferromagnetic"}, "notes_on_the_results": {"notes": ["Of the 5.18 that the ions add to the mean permittivity, 1.30 comes from the vibration at 76 cm⁻¹ (kinetic energy 65% F and 29% Ba), 0.84 from that at 133 cm⁻¹ (55% F and 40% Ba) and 0.56 from that at 103 cm⁻¹ (79% F and 13% Ba). The polar vibrations' mean frequency, weighted by what each adds and taken over inverse squares, is 114 cm⁻¹.", "The lowest optical vibration's kinetic energy is 99% F, and the highest one's 59% F and 41% Ti.", "The lowest vibration at Γ, at 21 cm⁻¹, is too near zero to tell whether the crystal would distort.", "The structure's symmetry forbids piezoelectricity.", "For comparison, the crystal was relaxed again and calculated wholly in PBEsol, with a U of 4 eV on Ti. Its volume there is 0.9% smaller. Its gap on the k-mesh is then 3.44 eV. That gives a mean electronic permittivity of 2.22 and a static one of 7.49, with the lowest vibration at 35 cm⁻¹. That relaxation, and any run in PBEsol with phonons or Berry phases, count in this record's times, but not in its values.", "The remaining notes are on the crystal's structure and ground state.", "The crystal lies 37 meV per atom above another structure of this formula, one from our own calculations in space group P2_12_12_1."]}, "run_times": {"this_property": ["r²SCAN+U finite-difference Γ-point phonons with their ground state (14 atoms, 60 k-points, spin-polarised): 28 min on 16 vCPUs (Intel Xeon).", "r²SCAN+U single point with Berry-phase polarisation, 22 runs (14 atoms, 100 k-points, spin-polarised): 13 to 43 s each on 16 vCPUs, summing to 10 min.", "HSE06 single point (14 atoms, 18 k-points, spin-polarised): 1.9 min on 16 vCPUs (Intel Xeon).", "HSE06 DFPT permittivity and Born charges with their ground state (14 atoms, 18 k-points, further k-points of its own for the field's response, spin-polarised): 3.2 min on 32 vCPUs (Intel Xeon).", "PBEsol+U single point, 4 runs (14 atoms, spin-polarised): from 10 s (18 k-points, light settings) to 15 s (45 k-points) on 4 vCPUs (AMD EPYC), summing to 48 s.", "PBEsol+U single point (14 atoms, 144 k-points, spin-polarised): 15 s on 16 vCPUs (AMD EPYC).", "PBEsol+U search for the lowest filling of the orbitals, 2 runs (14 atoms, 12 k-points, spin-polarised, light settings): 13 to 38 s each on 4 vCPUs (AMD EPYC).", "PBEsol+U relaxation (14 atoms, 45 k-points, spin-polarised, 5 steps): 11 s on 16 vCPUs (AMD EPYC).", "PBEsol+U single point with band energies, 2 runs (14 atoms, 144 k-points, spin-polarised): 23 s (bands at 98 k-points) and 27 s (bands at 179 k-points) on 16 vCPUs (AMD EPYC).", "PBEsol+U DFPT Γ-point phonons, permittivity and Born charges with their ground state (14 atoms, 45 k-points, further k-points of its own for the field's response, spin-polarised): 2.0 min on 16 vCPUs (Intel Xeon).", "Together these used 13 vCPU-hours."]}}